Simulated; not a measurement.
{"formula": "BaZnOS", "space_group": "Cmcm", "property": "surface energy and band edges", "of": {"face": "(0 0 1)", "termination": "half a plane of BaZnS, with O at 1.53 Å beneath it as cut"}, "method": {"name": "r²SCAN on a slab, with HSE06 for the band edges that are marked so", "program": "dft", "known_error": "In our tests on ten faces, ionisation energies were on average 0.4 eV off in HSE06 and 0.8 in r²SCAN, and up to 1.1 and 1.7 too low (MgO), and seven faces' affinities 0.3 and 0.4 eV off on average, and up to 0.9 and 1.2; the surface energy is untested."}, "notes": ["The cut leaves half of one plane on each side, and a face that ends in a whole plane can have very different values.", "The cut breaks 7.8 Ba–O (2.86 Å), 7.8 Ba–S (3.25 Å) and 3.9 Zn–O (1.98 Å) bonds per nm², for the two new faces together.", "The slab is bare and stoichiometric. A learned potential (PET-OMat) chose its cut and starting positions, from which r²SCAN relaxed it, with its middle held. A reconstruction may have been missed.", "The remaining notes are on the crystal's structure and ground state.", "The gap in r²SCAN is typically 20 to 30% too narrow, by our tests."], "structure": {"cell": {"a": 3.954, "b": 12.904, "c": 6.124}, "sites": [["Ba", "4c", 0, 0.3926, 0.25], ["Zn", "4c", 0, 0.0971, 0.25], ["O", "4a", 0, 0, 0], ["S", "4c", 0, 0.6918, 0.25]], "relaxed_in": "r²SCAN", "starting_structure": "a measured one from the Crystallography Open Database", "slab": {"atoms": 64, "thickness_A": 24.5, "surface_cell": {"a": 3.95, "b": 12.9, "gamma": 90.0}}}, "values": {"surface_energy_J_per_m2": 0.71, "ionisation_energy_eV": 4.19, "electron_affinity_eV": 1.51, "ionisation_energy_hse06_eV": 4.64, "electron_affinity_hse06_eV": 1.24, "gap_at_face_eV": 2.69, "tensile_surface_stress_averaged_over_directions_N_per_m": 0.7, "outer_atoms_move_out_from_slab_middle_A": {"Ba": -0.3, "Zn": -0.32, "S": 0.3}}, "ground_state": {"method": "r²SCAN", "program": "dft", "energy_above_hull_meV_per_atom": 0, "magnetic_order": "none"}, "run_times": {"this_property": ["The learned potential PET-OMat, first guess at the structure, which DFT may not use (8 atoms): 10 s on 4 vCPUs (AMD EPYC).", "The learned potential PET-OMat, screening and relaxations of candidate slabs, 3 runs (at most 128 atoms): from 34 s (1 face) to 2.8 min (14 faces) on 16 vCPUs, summing to 4.5 min.", "r²SCAN relaxation in a fixed cell (16 atoms, 15 k-points, cell with vacuum, 4 steps): 19 s on 4 vCPUs (Intel Xeon 6975P-C).", "r²SCAN single point, 2 runs: 7 s (8 atoms, 96 k-points) and 16 s (16 atoms, 24 k-points, cell with vacuum) on 4 vCPUs (Intel Xeon).", "r²SCAN relaxation in a fixed cell, 5 runs (cell with vacuum): from 10 s (24 atoms, 15 k-points, 5 steps) to 54 s (64 atoms, 10 k-points, 6 steps) on 16 vCPUs (Intel Xeon), summing to 3.2 min.", "r²SCAN single point, 6 runs: from 17 s (16 atoms, 8 k-points, cell with vacuum) to 43 s (48 atoms, 4 k-points, cell with vacuum) on 4 vCPUs (Intel Xeon), summing to 2.7 min.", "r²SCAN single point, 4 runs (cell with vacuum): from 32 s (48 atoms, 12 k-points) to 36 s (72 atoms, 8 k-points) on 16 vCPUs (Intel Xeon), summing to 2.2 min.", "r²SCAN single point with band energies, 3 runs (cell with vacuum): from 24 s (24 atoms, 24 k-points, bands at 26 k-points) to 1.7 min (64 atoms, 12 k-points, bands at 21 k-points) on 16 vCPUs (Intel Xeon), summing to 3.0 min.", "r²SCAN single point with band energies, 2 runs (8 atoms, bands at 1 k-point): 6 s (48 k-points) and 7 s (72 k-points) on 4 vCPUs (Intel Xeon).", "HSE06 single point (8 atoms, 72 k-points): 11 s on 16 vCPUs (AMD EPYC).", "HSE06 single point, 3 runs (cell with vacuum): from 17 s (16 atoms, 8 k-points) to 2.2 min (48 atoms, 4 k-points) on 16 vCPUs (Intel Xeon), summing to 2.9 min.", "Together these used 4.5 vCPU-hours.", "These runs were for 3 cuts of its faces together."]}}